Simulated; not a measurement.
{"formula": "Nb7Co6", "space_group": "R-3m", "property": "shifts of the vibrations at Γ with pressure", "method": {"name": "harmonic modes at Γ, from force constants by displacements in r²SCAN, in cells with 2% less and more volume, with the shape and atoms relaxed, in the same magnetic order", "program": "The DFT code, with our own scripts for the modes and their slopes", "known_error": "In our only test on a metal, Sb, the slope was nearly twice the measured one, while in 14 insulators without moments, half of 62 measured slopes, all under 10 cm⁻¹ per GPa, were met within 0.4."}, "notes": ["A Grüneisen parameter is −d ln ν/d ln V, and a slope is that times the frequency over the bulk modulus, both at zero pressure and 0 K.", "In our tests, two codes' Grüneisen parameters differed by up to 0.15 for lines above 170 cm⁻¹, and mostly by up to 0.4 for those from 90 to 150, and none under 90 was compared. For a line near 90 cm⁻¹ that pressure softens fast, they were −5.9 and −4.4.", "In our tests on 20 non-magnetic metals in r²SCAN, 1.5 times the k-points along each axis changed the highest line's Grüneisen parameter by 3% or less in 18, and by 10 and 14% in the other two.", "The magnetic order lowers the symmetry, and so splits some lines. Their means are given.", "The k-points can move a metal's low modes far: in our tests a denser mesh raised one by half in one metal, and made a large imaginary one real in another.", "The remaining notes are on the crystal's structure and ground state.", "r²SCAN puts the magnetic metals Cr, Fe and Co too low in energy beside many of their compounds, so one that has been made can seem unstable, most of all where that element is among its competing phases.", "r²SCAN can give a metal moments that are too large, or that the real one lacks, and can choose the wrong order."], "caution": "Some of these results are doubtful; see the notes after them.", "values": {"highest_mode_slope_cm-1_per_GPa": 2.3, "highest_mode_gruneisen_parameter": 1.23, "least_gruneisen_parameter_of_modes_from_50_cm-1": null, "modes": [{"frequency_cm-1": 89, "symmetry": "Eu", "allowed_in": "infrared", "gruneisen_parameter": 1.4, "slope_cm-1_per_GPa": 0.7, "kinetic_energy_and_motion": "Nb 96%"}, {"frequency_cm-1": 103, "symmetry": "Eg", "allowed_in": "Raman", "gruneisen_parameter": 0.9, "slope_cm-1_per_GPa": 0.5, "kinetic_energy_and_motion": "Co 60%, Nb 40%"}, {"frequency_cm-1": 119, "symmetry": "A1g", "allowed_in": "Raman", "gruneisen_parameter": 1.7, "slope_cm-1_per_GPa": 1.2, "kinetic_energy_and_motion": "Nb 89%"}, {"frequency_cm-1": 130, "symmetry": "A2u", "allowed_in": "infrared", "gruneisen_parameter": 1.6, "slope_cm-1_per_GPa": 1.2, "kinetic_energy_and_motion": "Nb 89%"}, {"frequency_cm-1": 140, "symmetry": "Eu", "allowed_in": "infrared", "gruneisen_parameter": 0.7, "slope_cm-1_per_GPa": 0.6, "kinetic_energy_and_motion": "Nb 73%, Co 27%"}, {"frequency_cm-1": 141, "symmetry": "A1g", "allowed_in": "Raman", "gruneisen_parameter": 1.0, "slope_cm-1_per_GPa": 0.8, "kinetic_energy_and_motion": "Nb 97%"}, {"frequency_cm-1": 157, "symmetry": "A1u", "allowed_in": "neither Raman nor infrared", "gruneisen_parameter": 0.7, "slope_cm-1_per_GPa": 0.6, "kinetic_energy_and_motion": "Co 100%"}, {"frequency_cm-1": 158, "symmetry": "A2g", "allowed_in": "neither Raman nor infrared", "gruneisen_parameter": 0.7, "slope_cm-1_per_GPa": 0.7, "kinetic_energy_and_motion": "Co 100%"}, {"frequency_cm-1": 167, "symmetry": "Eg", "allowed_in": "Raman", "gruneisen_parameter": 1.1, "slope_cm-1_per_GPa": 1.1, "kinetic_energy_and_motion": "Co 52%, Nb 48%"}, {"frequency_cm-1": 168, "symmetry": "Eg", "allowed_in": "Raman", "gruneisen_parameter": 1.2, "slope_cm-1_per_GPa": 1.2, "kinetic_energy_and_motion": "Nb 67%, Co 33%"}, {"frequency_cm-1": 170, "symmetry": "Eu", "allowed_in": "infrared", "gruneisen_parameter": 1.43, "slope_cm-1_per_GPa": 1.4, "kinetic_energy_and_motion": "Co 67%, Nb 33%"}, {"frequency_cm-1": 177, "symmetry": "A2u", "allowed_in": "infrared", "gruneisen_parameter": 1.38, "slope_cm-1_per_GPa": 1.4, "kinetic_energy_and_motion": "Nb 97%"}, {"frequency_cm-1": 179, "symmetry": "Eu", "allowed_in": "infrared", "gruneisen_parameter": 1.35, "slope_cm-1_per_GPa": 1.4, "kinetic_energy_and_motion": "Co 51%, Nb 49%"}, {"frequency_cm-1": 190, "symmetry": "Eg", "allowed_in": "Raman", "gruneisen_parameter": 1.52, "slope_cm-1_per_GPa": 1.7, "kinetic_energy_and_motion": "Nb 59%, Co 41%"}, {"frequency_cm-1": 192, "symmetry": "A2u", "allowed_in": "infrared", "gruneisen_parameter": null, "slope_cm-1_per_GPa": null, "kinetic_energy_and_motion": "Nb 95%"}, {"frequency_cm-1": 198, "symmetry": "A1g", "allowed_in": "Raman", "gruneisen_parameter": 1.3, "slope_cm-1_per_GPa": 1.5, "kinetic_energy_and_motion": "Co 87%"}, {"frequency_cm-1": 214, "symmetry": "Eg", "allowed_in": "Raman", "gruneisen_parameter": 1.81, "slope_cm-1_per_GPa": 2.3, "kinetic_energy_and_motion": "Nb 78%, Co 22%"}, {"frequency_cm-1": 229, "symmetry": "Eu", "allowed_in": "infrared", "gruneisen_parameter": 1.39, "slope_cm-1_per_GPa": 1.9, "kinetic_energy_and_motion": "Nb 64%, Co 36%"}, {"frequency_cm-1": 235, "symmetry": "A2u", "allowed_in": "infrared", "gruneisen_parameter": 1.38, "slope_cm-1_per_GPa": 1.9, "kinetic_energy_and_motion": "Co 57%, Nb 43%"}, {"frequency_cm-1": 250, "symmetry": "A1g", "allowed_in": "Raman", "gruneisen_parameter": 1.48, "slope_cm-1_per_GPa": 2.2, "kinetic_energy_and_motion": "Nb 98%"}, {"frequency_cm-1": 258, "symmetry": "Eg", "allowed_in": "Raman", "gruneisen_parameter": 1.32, "slope_cm-1_per_GPa": 2.0, "kinetic_energy_and_motion": "Co 92%"}, {"frequency_cm-1": 264, "symmetry": "Eu", "allowed_in": "infrared", "gruneisen_parameter": 1.43, "slope_cm-1_per_GPa": 2.2, "kinetic_energy_and_motion": "Co 80%, Nb 20%"}, {"frequency_cm-1": 304, "symmetry": "A1g", "allowed_in": "Raman", "gruneisen_parameter": 1.4, "slope_cm-1_per_GPa": 2.5, "kinetic_energy_and_motion": "Co 96%"}, {"frequency_cm-1": 313, "symmetry": "A2u", "allowed_in": "infrared", "gruneisen_parameter": 1.23, "slope_cm-1_per_GPa": 2.3, "kinetic_energy_and_motion": "Co 88%"}], "bulk_modulus_GPa": 171, "percent_change_of_axes_for_1_percent_of_volume": {"a": 0.32, "c": 0.37}}, "structure": {"cell": {"a": 4.969, "c": 26.212}, "sites": [["Nb", "3a", 0, 0, 0], ["Nb", "6c", 0, 0, 0.1653], ["Nb", "6c", 0, 0, 0.3464], ["Nb", "6c", 0, 0, 0.4505], ["Co", "18h", 0.1626, 0.8374, 0.7452]], "relaxed_in": "r²SCAN", "starting_structure": "a calculated one from the Materials Project"}, "ground_state": {"method": "r²SCAN", "program": "dft", "energy_above_hull_meV_per_atom": 41, "magnetic_order": "antiferromagnetic"}, "notes_on_the_results": {"notes": ["The line at 192 cm⁻¹ moves too unevenly on the two sides to have a single slope. Squeezing and stretching give Grüneisen parameters of −0.95 and 1.44. Any other figure for such a line is the mean of the two sides', and counts as no value.", "If it's really a metal, free electrons largely hide the infrared lines.", "A separate calculation of its harmonic spectrum, by frozen waves, found no imaginary mode at its own wavevectors.", "The remaining notes are on the crystal's structure and ground state.", "In its magnetic order, a distortion strains the crystal by up to 1.7% and shifts atoms by up to 0.01 Å, which is averaged out in the structure that is given."]}, "run_times": {"this_property": ["r²SCAN relaxation in a fixed cell, 9 runs (13 atoms, 500 k-points, spin-polarised): from 97 s (2 steps) to 5.2 min (4 steps) on 16 vCPUs, summing to 28 min.", "r²SCAN finite-difference Γ-point phonons with their ground state, 3 runs (13 atoms, 500 k-points, spin-polarised): 56 min to 1.8 h each on 16 vCPUs, summing to 4.0 h.", "Together these used 71 vCPU-hours."]}}